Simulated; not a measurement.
{"material": "Sr₀.₅Pb₀.₅ZrO₃/SrHfO₃ on PbZr₀.₅Hf₀.₅O₃(001)", "family": "junctions of perovskite oxides", "design": {"substrate": "PbZr0.5Hf0.5O3", "face": "001", "first": "Sr0.5Pb0.5ZrO3", "second": "SrHfO3"}, "junction": "Sr₀.₅Pb₀.₅ZrO₃/SrHfO₃ on PbZr₀.₅Hf₀.₅O₃(001)", "structure": "perovskite", "substrate": "PbZr₀.₅Hf₀.₅O₃", "face": "(001)", "method": {"program": "dft", "version": "0.2.0 for most permittivities and relaxations of superlattices", "settings": "PAW at 520 eV. Each layer is relaxed in r²SCAN as a strained bulk crystal. Its band edges are those of a dielectric-dependent hybrid, which is PBE0 with its share of exact exchange set once to the inverse of the layer's electronic permittivity in r²SCAN. r²SCAN adds the shifts from a finer k-mesh and from spin–orbit coupling. The potentials at the atoms of an r²SCAN superlattice line up the two layers, whose middles are held while the interfaces relax, and the barriers are the mean of its two interfaces'."}, "check_against_measurements": {"summary": "The barrier for holes was compared with five measured junctions (Schafranek et al., 2011; Treske et al., 2015; Baniecki et al., 2017; Kim et al., 2019; Hoffmann et al., 2026), which are too few for a verdict. Two of the five are photoemission values that their authors think 0.3 and 0.4 eV too small, and two more junctions were left out since laboratories disagree. Its mean error was 0.58 eV in a value, more than the measured values' mean size of 0.34 eV, and 0.43 eV in a change between two junctions, which beats predicting no change (0.73 eV) only through one of the five. Two barriers calculated as 1.1 eV were measured as 0.16 and 0.30 eV, and one calculated as −0.54 eV as 0.15 eV. HSE06, which hadn't been chosen beforehand, did better on the same five, with 0.37 eV in a value and 0.16 eV in a change. The barrier for electrons did worse than predicting no change, with a mean error of 1.2 eV on six junctions, whose values were derived from valence offsets and gaps, or from tunnelling fits that their authors call underestimates (Kim et al., 2017 and 2019; Cho et al., 2021). Alloys and the gaps are unchecked.", "properties": {"barrier for holes": {"bar": "missed, with too few cases, an error in a change of 0.43 eV, against a bar of 0.35 and 0.73 for predicting no change, and an error in a value of 0.58 eV, against a bar of 0.17", "least_change_taken_as_resolved": "0.75 eV"}}, "failed": {"barrier for electrons": "an error in a change of 0.83 eV, against a bar of 0.13 and 0.27 for predicting no change"}}, "warnings": "An alloy is one small ordered cell, the interfaces are undoped, and the atoms don't vibrate. Whether a layer could be grown, or would relax its strain, separate or take another structure, is untested. Each bulk layer keeps a centre of inversion, so a ferroelectric is calculated unpolarised. The superlattice's free planes can polarise. In five junctions with a titanate, barring their moves in the plane changed the r²SCAN line-up by up to 0.05 eV. Relaxed in the DFT code's r²SCAN, eleven alloys' lattice constants lay from 0.1% below to 0.8% above the interpolated ones, so an alloy's strains can be out by that much. Two B cations in equal amounts are in rock-salt order, whose gap may be far from a random alloy's. The layers share an AO plane at one interface and a BO₂ plane at the other, and the barriers are the mean of the two. Those planes leave no charge even where the cations' valences differ, so any electron gas is left out.", "definitions": "The barrier for electrons is the second layer's conduction edge less the first's, and that for holes is the first's valence edge less the second's. Of the four methods, the last is the result, and the only one that the check against measurements speaks of. The substrate only sets the lattice in the plane. Strain is positive under tension, against a lattice that in an alloy is interpolated linearly between calculated ones.", "barriers_from_the_first_layer_into_the_second_eV": {"r²SCAN": {"electrons": 0.54, "holes": 0.797}, "HSE06": {"electrons": 0.577, "holes": 1.072}, "dielectric-dependent hybrid": {"electrons": 0.736, "holes": 1.308}, "that hybrid with spin–orbit coupling": {"electrons": 0.832, "holes": 1.257}}, "calculated_alignment": "straddling (type I)", "layers": [{"material": "Sr₀.₅Pb₀.₅ZrO₃", "is_an_ordered_model_of_an_alloy": true, "strains_along_the_cell_vectors_in_the_plane_percent": [0.02, 0.02], "principal_strains_in_the_plane_percent": [0.02, 0.02], "strain_along_the_growth_percent": -0.05, "mean_bonds_A": {"Zr–O": 2.104}, "mean_B_O_B_angles_degrees": {"in the plane": 156.7, "across the plane": 156.6}, "electronic_permittivity_r2scan": 5.03, "share_of_exact_exchange": 0.199, "orbitals_of_the_edges_r2scan": {"valence": {"O 2p": 0.769, "Pb 6s": 0.223}, "conduction": {"O 2s": 0.007, "O 2p": 0.017, "Zr 4d": 0.914, "Pb 6p": 0.059}}, "gap_eV": {"r²SCAN": 3.431, "HSE06": 4.174, "dielectric-dependent hybrid": 4.494, "that hybrid with spin–orbit coupling": 4.314}, "structure_before_relaxing_A": {"symbols": ["O", "O", "O", "O", "O", "O", "O", "O", "O", "O", "O", "O", "Zr", "Zr", "Zr", "Zr", "Sr", "Pb", "Sr", "Pb"], "cell": [[5.83, 0.0, 0.0], [0.0, 5.83, 0.0], [0.0, 0.0, 8.242152]], "positions": [[1.31175, 1.60325, -0.206065], [4.22675, 1.31175, 0.206065], [1.60325, 4.51825, -0.206065], [4.51825, 4.22675, 0.206065], [0.291484, 0.0, 2.060538], [2.623516, 2.915, 2.060538], [1.31175, 1.60325, 4.327141], [4.22675, 1.31175, 3.915011], [1.60325, 4.51825, 4.327141], [4.51825, 4.22675, 3.915011], [-0.291484, 0.0, 6.181614], [3.206484, 2.915, 6.181614], [0.0, 0.0, 0.0], [2.915, 2.915, 0.0], [0.0, 0.0, 4.121076], [2.915, 2.915, 4.121076], [2.915, 0.0, 2.060538], [0.0, 2.915, 2.060538], [2.915, 0.0, 6.181614], [0.0, 2.915, 6.181614]]}, "structure_after_relaxing_A": {"symbols": ["O", "O", "O", "O", "O", "O", "O", "O", "O", "O", "O", "O", "Zr", "Zr", "Zr", "Zr", "Sr", "Pb", "Sr", "Pb"], "cell": [[5.83, 0.0, 0.0], [0.0, 5.83, 0.0], [0.0, 0.0, 8.238528]], "positions": [[1.283236, 1.633667, 7.883629], [4.151621, 1.239366, 0.277803], [1.678379, 4.590634, 7.960725], [4.546764, 4.196333, 0.354899], [0.422454, 0.077745, 2.059632], [2.497787, 2.982245, 2.059632], [1.283236, 1.633667, 4.474163], [4.151621, 1.239366, 3.841461], [1.678379, 4.590634, 4.397067], [4.546764, 4.196333, 3.764365], [5.407546, -0.077745, 6.178896], [3.332213, 2.847755, 6.178896], [0.0, 0.0, -0.0], [2.915, 2.915, -0.0], [0.0, 0.0, 4.119264], [2.915, 2.915, 4.119264], [2.94354, -0.1525, 2.059632], [-0.051275, 2.828804, 2.059632], [2.88646, 0.1525, 6.178896], [0.051275, 3.001196, 6.178896]]}}, {"material": "SrHfO₃", "is_an_ordered_model_of_an_alloy": false, "strains_along_the_cell_vectors_in_the_plane_percent": [0.87, 0.87], "principal_strains_in_the_plane_percent": [0.87, 0.87], "strain_along_the_growth_percent": -0.62, "mean_bonds_A": {"Hf–O": 2.089}, "mean_B_O_B_angles_degrees": {"in the plane": 159.2, "across the plane": 156.3}, "electronic_permittivity_r2scan": 4.08, "share_of_exact_exchange": 0.245, "orbitals_of_the_edges_r2scan": {"valence": {"O 2p": 0.981, "Hf 5p": 0.008, "Hf 4f": 0.009}, "conduction": {"O 2p": 0.017, "Hf 5d": 0.965, "Sr 5s": 0.012}}, "gap_eV": {"r²SCAN": 4.768, "HSE06": 5.824, "dielectric-dependent hybrid": 6.538, "that hybrid with spin–orbit coupling": 6.403}, "structure_before_relaxing_A": {"symbols": ["O", "O", "O", "O", "O", "O", "O", "O", "O", "O", "O", "O", "Hf", "Hf", "Hf", "Hf", "Sr", "Sr", "Sr", "Sr"], "cell": [[5.83, 0.0, 0.0], [0.0, 5.83, 0.0], [0.0, 0.0, 8.131866]], "positions": [[1.31175, 1.60325, -0.2033], [4.22675, 1.31175, 0.2033], [1.60325, 4.51825, -0.2033], [4.51825, 4.22675, 0.2033], [0.291494, 0.0, 2.032966], [2.623506, 2.915, 2.032966], [1.31175, 1.60325, 4.269233], [4.22675, 1.31175, 3.862632], [1.60325, 4.51825, 4.269233], [4.51825, 4.22675, 3.862632], [-0.291494, 0.0, 6.098899], [3.206494, 2.915, 6.098899], [0.0, 0.0, 0.0], [2.915, 2.915, 0.0], [0.0, 0.0, 4.065933], [2.915, 2.915, 4.065933], [2.915, 0.0, 2.032966], [0.0, 2.915, 2.032966], [2.915, 0.0, 6.098899], [0.0, 2.915, 6.098899]]}, "structure_after_relaxing_A": {"symbols": ["O", "O", "O", "O", "O", "O", "O", "O", "O", "O", "O", "O", "Hf", "Hf", "Hf", "Hf", "Sr", "Sr", "Sr", "Sr"], "cell": [[5.83, 0.0, 0.0], [0.0, 5.83, 0.0], [0.0, 0.0, 8.123576]], "positions": [[1.296911, 1.619163, 7.820585], [4.211911, 1.295837, 0.302991], [1.618089, 4.534163, 7.820585], [4.533089, 4.210837, 0.302991], [0.417416, 0.08528, 2.030894], [2.497584, 3.00028, 2.030894], [1.296911, 1.619163, 4.364779], [4.211911, 1.295837, 3.758797], [1.618089, 4.534163, 4.364779], [4.533089, 4.210837, 3.758797], [5.412584, -0.08528, 6.092682], [3.332416, 2.82972, 6.092682], [0.0, 0.0, 0.0], [2.915, 2.915, 0.0], [0.0, 0.0, 4.061788], [2.915, 2.915, 4.061788], [2.947381, -0.140699, 2.030894], [-0.032381, 2.774301, 2.030894], [2.882619, 0.140699, 6.092682], [0.032381, 3.055699, 6.092682]]}}], "superlattice": {"thicknesses_A": {"Sr₀.₅Pb₀.₅ZrO₃": 22.7, "SrHfO₃": 26.4}, "atoms_held": [1, 3, 6, 8, 11, 14, 17, 20, 23, 26, 29, 31, 34, 36, 39, 42, 45, 48, 51, 53, 56, 59, 63, 66, 70, 73, 76, 79, 82, 85, 89, 92, 95, 98, 102, 105, 108, 111, 115, 118], "structure_before_relaxing_A": {"symbols": ["O", "O", "O", "O", "O", "O", "O", "O", "O", "O", "O", "O", "O", "O", "O", "O", "O", "O", "O", "O", "O", "O", "O", "O", "O", "O", "O", "O", "O", "O", "O", "O", "O", "Zr", "Zr", "Zr", "Zr", "Zr", "Zr", "Zr", "Zr", "Zr", "Zr", "Zr", "Sr", "Sr", "Sr", "Pb", "Pb", "Pb", "Sr", "Sr", "Pb", "Pb", "Pb", "O", "O", "O", "O", "O", "O", "O", "O", "O", "O", "O", "O", "O", "O", "O", "O", "O", "O", "O", "O", "O", "O", "O", "O", "O", "O", "O", "O", "O", "O", "O", "O", "O", "O", "O", "O", "O", "O", "O", "Hf", "Hf", "Hf", "Hf", "Hf", "Hf", "Hf", "Hf", "Hf", "Hf", "Hf", "Hf", "Hf", "Sr", "Sr", "Sr", "Sr", "Sr", "Sr", "Sr", "Sr", "Sr", "Sr", "Sr", "Sr", "Sr"], "cell": [[5.83, 0.0, 0.0], [0.0, 5.83, 0.0], [0.0, 0.0, 49.057574]], "positions": [[1.283236, 1.633667, 48.702675], [1.283236, 1.633667, 7.883629], [1.283236, 1.633667, 16.122157], [4.151621, 1.239366, 8.516331], [4.151621, 1.239366, 16.754859], [1.678379, 4.590634, 48.779771], [1.678379, 4.590634, 7.960725], [1.678379, 4.590634, 16.199253], [4.546764, 4.196333, 8.593427], [4.546764, 4.196333, 16.831955], [0.422454, 0.077745, 2.059632], [0.422454, 0.077745, 10.29816], [0.422454, 0.077745, 18.536688], [2.497787, 2.982245, 2.059632], [2.497787, 2.982245, 10.29816], [2.497787, 2.982245, 18.536688], [1.283236, 1.633667, 4.474163], [1.283236, 1.633667, 12.712691], [1.283236, 1.633667, 20.951219], [4.151621, 1.239366, 3.841461], [4.151621, 1.239366, 12.079989], [4.151621, 1.239366, 20.318517], [1.678379, 4.590634, 4.397067], [1.678379, 4.590634, 12.635595], [1.678379, 4.590634, 20.874123], [4.546764, 4.196333, 3.764365], [4.546764, 4.196333, 12.002893], [4.546764, 4.196333, 20.241421], [5.407546, 5.752255, 6.178896], [5.407546, 5.752255, 14.417424], [3.332213, 2.847755, 6.178896], [3.332213, 2.847755, 14.417424], [3.332213, 2.847755, 22.655952], [0.0, 0.0, 0.0], [0.0, 0.0, 8.238528], [0.0, 0.0, 16.477056], [2.915, 2.915, 8.238528], [2.915, 2.915, 16.477056], [0.0, 0.0, 4.119264], [0.0, 0.0, 12.357792], [0.0, 0.0, 20.59632], [2.915, 2.915, 4.119264], [2.915, 2.915, 12.357792], [2.915, 2.915, 20.59632], [2.94354, 5.6775, 2.059632], [2.94354, 5.6775, 10.29816], [2.94354, 5.6775, 18.536688], [5.778725, 2.828804, 2.059632], [5.778725, 2.828804, 10.29816], [5.778725, 2.828804, 18.536688], [2.88646, 0.1525, 6.178896], [2.88646, 0.1525, 14.417424], [0.051275, 3.001196, 6.178896], [0.051275, 3.001196, 14.417424], [0.051275, 3.001196, 22.655952], [1.296911, 1.619163, 24.383855], [1.296911, 1.619163, 32.507431], [1.296911, 1.619163, 40.631007], [4.211911, 1.295837, 24.989837], [4.211911, 1.295837, 33.113413], [4.211911, 1.295837, 41.236989], [4.211911, 1.295837, 0.302991], [1.618089, 4.534163, 24.383855], [1.618089, 4.534163, 32.507431], [1.618089, 4.534163, 40.631007], [4.533089, 4.210837, 24.989837], [4.533089, 4.210837, 33.113413], [4.533089, 4.210837, 41.236989], [4.533089, 4.210837, 0.302991], [0.417416, 0.08528, 26.71774], [0.417416, 0.08528, 34.841316], [0.417416, 0.08528, 42.964892], [2.497584, 3.00028, 26.71774], [2.497584, 3.00028, 34.841316], [2.497584, 3.00028, 42.964892], [1.296911, 1.619163, 29.051625], [1.296911, 1.619163, 37.175201], [1.296911, 1.619163, 45.298777], [4.211911, 1.295837, 28.445643], [4.211911, 1.295837, 36.569219], [4.211911, 1.295837, 44.692795], [1.618089, 4.534163, 29.051625], [1.618089, 4.534163, 37.175201], [1.618089, 4.534163, 45.298777], [4.533089, 4.210837, 28.445643], [4.533089, 4.210837, 36.569219], [4.533089, 4.210837, 44.692795], [5.412584, 5.74472, 22.655952], [5.412584, 5.74472, 30.779528], [5.412584, 5.74472, 38.903104], [5.412584, 5.74472, 47.02668], [3.332416, 2.82972, 30.779528], [3.332416, 2.82972, 38.903104], [3.332416, 2.82972, 47.02668], [0.0, 0.0, 24.686846], [0.0, 0.0, 32.810422], [0.0, 0.0, 40.933998], [2.915, 2.915, 24.686846], [2.915, 2.915, 32.810422], [2.915, 2.915, 40.933998], [2.915, 2.915, 0.0], [0.0, 0.0, 28.748634], [0.0, 0.0, 36.87221], [0.0, 0.0, 44.995786], [2.915, 2.915, 28.748634], [2.915, 2.915, 36.87221], [2.915, 2.915, 44.995786], [2.947381, 5.689301, 26.71774], [2.947381, 5.689301, 34.841316], [2.947381, 5.689301, 42.964892], [5.797619, 2.774301, 26.71774], [5.797619, 2.774301, 34.841316], [5.797619, 2.774301, 42.964892], [2.882619, 0.140699, 22.655952], [2.882619, 0.140699, 30.779528], [2.882619, 0.140699, 38.903104], [2.882619, 0.140699, 47.02668], [0.032381, 3.055699, 30.779528], [0.032381, 3.055699, 38.903104], [0.032381, 3.055699, 47.02668]]}, "structure_after_relaxing_A": {"symbols": ["O", "O", "O", "O", "O", "O", "O", "O", "O", "O", "O", "O", "O", "O", "O", "O", "O", "O", "O", "O", "O", "O", "O", "O", "O", "O", "O", "O", "O", "O", "O", "O", "O", "Zr", "Zr", "Zr", "Zr", "Zr", "Zr", "Zr", "Zr", "Zr", "Zr", "Zr", "Sr", "Sr", "Sr", "Pb", "Pb", "Pb", "Sr", "Sr", "Pb", "Pb", "Pb", "O", "O", "O", "O", "O", "O", "O", "O", "O", "O", "O", "O", "O", "O", "O", "O", "O", "O", "O", "O", "O", "O", "O", "O", "O", "O", "O", "O", "O", "O", "O", "O", "O", "O", "O", "O", "O", "O", "O", "Hf", "Hf", "Hf", "Hf", "Hf", "Hf", "Hf", "Hf", "Hf", "Hf", "Hf", "Hf", "Hf", "Sr", "Sr", "Sr", "Sr", "Sr", "Sr", "Sr", "Sr", "Sr", "Sr", "Sr", "Sr", "Sr"], "cell": [[5.83, 0.0, 0.0], [0.0, 5.83, 0.0], [0.0, 0.0, 49.057574]], "positions": [[1.301961, 1.613286, 48.719552], [1.283236, 1.633667, 7.883629], [1.275376, 1.645116, 16.125597], [4.151621, 1.239366, 8.516331], [4.162567, 1.253351, 16.760868], [1.619228, 4.523613, 48.741741], [1.678379, 4.590634, 7.960725], [1.681506, 4.601753, 16.2025], [4.546764, 4.196333, 8.593427], [4.53583, 4.212526, 16.826761], [0.399167, -0.145555, 2.062891], [0.422454, 0.077745, 10.29816], [0.426159, 0.142544, 18.53409], [2.546262, 3.024922, 2.051428], [2.497787, 2.982245, 10.29816], [2.489596, 2.973591, 18.531815], [1.307331, 1.596231, 4.453066], [1.283236, 1.633667, 12.712691], [1.291673, 1.635178, 20.914261], [4.131502, 1.217105, 3.862634], [4.151621, 1.239366, 12.079989], [4.190856, 1.282164, 20.285259], [1.637394, 4.548107, 4.429152], [1.678379, 4.590634, 12.635595], [1.696342, 4.614207, 20.849755], [4.532541, 4.200314, 3.792108], [4.546764, 4.196333, 12.002893], [4.517303, 4.239057, 20.26498], [5.403151, 5.70194, 6.179975], [5.407546, 5.752255, 14.417424], [3.337022, 2.857114, 6.180393], [3.332213, 2.847755, 14.417424], [3.280566, 2.808441, 22.653347], [-0.002861, 0.055926, -9.4e-05], [0.0, 0.0, 8.238528], [-0.001233, -0.014252, 16.46974], [2.915, 2.915, 8.238528], [2.918382, 2.921084, 16.479482], [-0.011089, 0.045352, 4.131193], [0.0, 0.0, 12.357792], [0.011641, -0.049582, 20.584165], [2.911865, 2.915091, 4.120098], [2.915, 2.915, 12.357792], [2.921255, 2.91511, 20.589753], [2.940638, 5.692757, 2.059353], [2.94354, 5.6775, 10.29816], [2.950436, 5.684307, 18.538591], [5.790841, 3.102077, 2.045891], [5.778725, 2.828804, 10.29816], [5.793805, 2.721903, 18.538067], [2.881261, 0.148978, 6.175038], [2.88646, 0.1525, 14.417424], [0.046757, 3.074597, 6.173323], [0.051275, 3.001196, 14.417424], [0.046714, 2.731078, 22.665623], [1.314556, 1.617373, 24.420978], [1.296911, 1.619163, 32.507431], [1.297298, 1.620528, 40.62864], [4.238576, 1.326916, 25.01241], [4.211911, 1.295837, 33.113413], [4.212457, 1.297435, 41.235517], [4.13311, 1.232638, 0.261108], [1.664161, 4.57968, 24.439323], [1.618089, 4.534163, 32.507431], [1.617882, 4.535114, 40.632224], [4.511089, 4.249412, 25.02596], [4.533089, 4.210837, 33.113413], [4.532936, 4.213126, 41.236508], [4.533546, 4.186875, 0.284182], [0.415086, 0.101928, 26.721188], [0.417416, 0.08528, 34.841316], [0.419181, 0.091814, 42.962531], [2.495735, 2.982826, 26.725484], [2.497584, 3.00028, 34.841316], [2.498196, 2.999202, 42.964011], [1.298653, 1.618661, 29.057509], [1.296911, 1.619163, 37.175201], [1.294739, 1.625945, 45.302618], [4.214857, 1.297937, 28.45758], [4.211911, 1.295837, 36.569219], [4.210908, 1.298222, 44.69337], [1.619815, 4.536302, 29.052298], [1.618089, 4.534163, 37.175201], [1.618141, 4.538913, 45.28931], [4.53576, 4.210477, 28.445364], [4.533089, 4.210837, 36.569219], [4.533957, 4.215148, 44.686356], [5.436043, 5.974143, 22.653872], [5.411676, 5.742563, 30.781582], [5.412584, 5.74472, 38.903104], [5.411247, 5.72438, 47.021855], [3.333635, 2.832343, 30.782359], [3.332416, 2.82972, 38.903104], [3.33735, 2.846215, 47.025911], [0.004943, -0.044345, 24.699909], [0.0, 0.0, 32.810422], [0.00022, 0.002344, 40.932192], [2.930553, 2.92488, 24.701856], [2.915, 2.915, 32.810422], [2.915334, 2.915895, 40.93351], [2.903662, 2.911043, -0.003197], [-0.000259, -0.000869, 28.753507], [0.0, 0.0, 36.87221], [0.001992, 0.007897, 44.990147], [2.916227, 2.918746, 28.752665], [2.915, 2.915, 36.87221], [2.91653, 2.917801, 44.995464], [2.944308, 5.710968, 26.721328], [2.947381, 5.689301, 34.841316], [2.948525, 5.689977, 42.963292], [5.799359, 2.755345, 26.725324], [5.797619, 2.774301, 34.841316], [5.798893, 2.779979, 42.962296], [2.893005, 0.130615, 22.652145], [2.882884, 0.144146, 30.780816], [2.882619, 0.140699, 38.903104], [2.886793, 0.136519, 47.025059], [0.032163, 3.055288, 30.781215], [0.032381, 3.055699, 38.903104], [0.034515, 3.094123, 47.018429]]}}, "run_times": ["r²SCAN relaxation of a strained layer in the DFT code, 4 runs (20 atoms): 30 to 43 s each on 16 vCPUs (AMD EPYC).", "r²SCAN bands and permittivity of a strained layer in the DFT code, 2 runs (20 atoms): 218 to 373 s each on 16 vCPUs (Intel Xeon).", "r²SCAN, HSE06, dielectric-dependent hybrid and spin–orbit levels of a strained layer in the DFT code, 2 runs (20 atoms): 134 to 135 s each on 16 vCPUs (AMD EPYC).", "r²SCAN relaxation of the superlattice (120 atoms): 372 s on 16 vCPUs (Intel Xeon)."]}